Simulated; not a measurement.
{"formula": "Sr3Al2Ge4", "space_group": "C2/m", "property": "orbital make-up of the electronic states", "method": {"name": "r²SCAN, with Löwdin's projections of the states", "program": "our DFT code", "known_error": "In our tests on 61 crystals, our DFT code and VASP agreed within 0.05 eV on a centre and 1 point on a share nine times in ten, but another choice of orbitals often changes a share by 10 to 60% of itself, and typically moves a centre by 0.1 eV, or by 0.3 for an early metal's d and 0.7 for a metal's p."}, "notes": ["Our DFT code projects the states on free atoms' orbitals, made orthogonal by Löwdin's method, and our own script averages over energy, so counts and shares are approximate.", "A shell's centre is the mean energy of the middle 80% of its filled states, over all its element's atoms, and its marks are the means around their 10% and 90% points. Its count includes its share of the bonds, so a formally empty shell has one too.", "Energies are from the Fermi level, and states are counted down to −17 eV. A shell may have gaps between its marks, so its centre is a mean and needn't be a level. Weight in a distant band can pull a mark far out, and the centre too.", "Densities of states are of both spins, and are converged to about 5%, except beside narrow peaks and in dips. Those at the Fermi level are averaged over about 0.1 eV, so beside a steep edge they take in its tail.", "The rest of the states lies in shells that aren't named, such as most elements' outer s, or in no orbital, as between the atoms. Most metals' empty p shells aren't projected on, so their neighbours' counts and shares take in part of that weight.", "The empty d shell of Sr is projected on for the shares, and not for the counts.", "The d shell of Sr is wide enough to take in part of the neighbours' states, so its weight at the Fermi level can be too high."], "caution": "The crystal's structure or ground state is in some doubt; see the notes after the results.", "values": {"filled_shells": {"Al 3p": {"electrons_per_atom": 2.1, "centre_eV": -4.42, "lower_mark_eV": -9.5, "upper_mark_eV": -1.5}, "Ge 4s": {"electrons_per_atom": 1.5, "centre_eV": -8.63, "lower_mark_eV": -10.6, "upper_mark_eV": -4.0}, "Ge 4p": {"electrons_per_atom": 3.5, "centre_eV": -2.63, "lower_mark_eV": -5.7, "upper_mark_eV": -1.0}}, "states_at_the_fermi_level_per_eV_per_atom": 0.019, "mean_states_per_eV_per_atom_in_ranges_from_the_fermi_level": {"−1.5 to 0 eV": 0.35, "−0.3 to 0 eV": 0.038, "0 to 0.3 eV": 0.027, "0 to 1.5 eV": 0.39}, "shares_at_the_fermi_level_percent": {"Ge 4p": 40, "Sr 4d": 38, "Al 3p": 5, "Ge 4s": 3, "the rest": 14}, "states_at_the_fermi_level_per_eV_per_atom_of_its_element": {"Sr 4d": 0.022, "Al 3p": 0.004, "Ge 4s": 0.001, "Ge 4p": 0.017}}, "structure": {"cell": {"a": 12.733, "b": 4.176, "c": 8.881, "beta": 110.51}, "sites": [["Sr", "2a", 0, 0, 0], ["Sr", "4i", 0.395, 0, 0.3138], ["Al", "4i", 0.2946, 0, 0.649], ["Ge", "4i", 0.1077, 0, 0.3912], ["Ge", "4i", 0.2882, 0, 0.9444]], "relaxed_in": "r²SCAN", "starting_structure": "a calculated one from the Materials Project"}, "ground_state": {"method": "r²SCAN", "program": "our DFT code", "energy_above_hull_meV_per_atom": 0, "magnetic_order": "none"}, "notes_on_the_results": {"notes": ["Within 1.5 eV of the Fermi level the density of states, per eV and atom and averaged over about 0.1 eV, is highest (0.63) at the upper end of that range. Within 1.5 eV of the Fermi level it is lowest (0.015) at +0.05 eV.", "The remaining notes are on the crystal's structure and ground state.", "The ground state's bands, in r²SCAN, touch or overlap only slightly, and that functional can close a real gap."]}, "run_times": {"this_property": ["Our DFT code, r²SCAN single point with density of states, 2 runs (9 atoms, 256 k-points, 2,312-point k-mesh for the density of states): 28 to 37 s each on 16 vCPUs (AMD EPYC).", "Of these, the runs added for the analysis of the shells used 7.5 vCPU-minutes.", "Of these, the runs added for the analysis of the Fermi level used 9.9 vCPU-minutes."]}}